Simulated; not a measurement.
{"formula": "Pd6S", "space_group": "P-31c", "property": "orbital make-up of the electronic states", "method": {"name": "r²SCAN, with Löwdin's projections of the states", "program": "our DFT code", "known_error": "In our tests on 61 crystals, our DFT code and VASP agreed within 0.05 eV on a centre and 1 point on a share nine times in ten, but another choice of orbitals often changes a share by 10 to 60% of itself, and typically moves a centre by 0.1 eV, or by 0.3 for an early metal's d and 0.7 for a metal's p."}, "notes": ["Our DFT code projects the states on free atoms' orbitals, made orthogonal by Löwdin's method, and our own script averages over energy, so counts and shares are approximate.", "A shell's centre is the mean energy of the middle 80% of its filled states, over all its element's atoms, and its marks are the means around their 10% and 90% points. Its count includes its share of the bonds, so a formally empty shell has one too.", "Energies are from the Fermi level, and states are counted down to −12 eV, or −17 for S 3p. A shell may have gaps between its marks, so its centre is a mean and needn't be a level. Weight in a distant band can pull a mark far out, and the centre too.", "Densities of states are of both spins, and are converged to about 5%, except beside narrow peaks and in dips. Those at the Fermi level are averaged over about 0.1 eV, so beside a steep edge they take in its tail.", "The rest of the states lies in shells that aren't named, such as most elements' outer s, or in no orbital, as between the atoms. Most metals' empty p shells aren't projected on, so their neighbours' counts and shares take in part of that weight."], "structure": {"cell": {"a": 5.083, "c": 9.59}, "sites": [["Pd", "12i", 0.0308, 0.3374, 0.6163], ["S", "2c", "1/3", "2/3", 0.25]], "relaxed_in": "r²SCAN", "starting_structure": "a calculated one, made by putting other elements into a structure from the Materials Project or the Crystallography Open Database and relaxing it with the learned potential PET-OMat"}, "values": {"filled_shells": {"Pd 4d": {"electrons_per_atom": 9.3, "centre_eV": -2.61, "lower_mark_eV": -4.6, "upper_mark_eV": -0.8}, "S 3p": {"electrons_per_atom": 4.0, "centre_eV": -6.79, "lower_mark_eV": -7.5, "upper_mark_eV": -1.8}}, "states_at_the_fermi_level_per_eV_per_atom": 0.57, "mean_states_per_eV_per_atom_in_ranges_from_the_fermi_level": {"−1.5 to 0 eV": 1.45, "−0.3 to 0 eV": 0.62, "0 to 0.3 eV": 0.46, "0 to 1.5 eV": 0.35}, "shares_at_the_fermi_level_percent": {"Pd 4d": 69, "S 3p": 13, "the rest": 18}, "states_at_the_fermi_level_per_eV_per_atom_of_its_element": {"Pd 4d": 0.46, "S 3p": 0.52}}, "ground_state": {"method": "r²SCAN", "program": "our DFT code", "energy_above_hull_meV_per_atom": 4, "magnetic_order": "none"}, "notes_on_the_results": {"notes": ["Within 1.5 eV of the Fermi level the density of states, per eV and atom and averaged over about 0.1 eV, is highest (2.10) at −1.05 eV. Within 1.5 eV of the Fermi level it is lowest (0.22) at +1.35 eV."]}, "run_times": {"this_property": ["Our DFT code, r²SCAN single point with density of states (14 atoms, 256 k-points, 1,575-point k-mesh for the density of states): 26 s on 16 vCPUs (AMD EPYC)."]}}